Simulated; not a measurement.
{"formula": "CaAgZn", "space_group": "C2/m", "property": "optical response and colour of a metal", "method": {"name": "r²SCAN", "program": "dft", "known_error": "In our tests on 21 metals, its reflectance near 633 nm missed the measured one by 4 percentage points in the median, but by 19 to 28 in copper, TiN and AuAl₂, and in an earlier test by 38 in VN."}, "notes": ["The spectrum is that of independent particles, without local fields or spin–orbit coupling. The free electrons' damping isn't calculated, but taken as 0.1 eV. The transitions between bands are smeared by 0.1 eV, and their lifetimes, which would smooth peaks and dips, are left out.", "A reflectance is a flat surface's at normal incidence, and the colour is that of its mirror reflection in daylight. They and ε are means over polarisations. The film is free-standing and has that mean ε, and the sunlight is AM1.5G. The sphere is far smaller than the wavelength, and a value for a range is a mean over photon energy.", "r²SCAN puts the filled d bands of Ag too high, so any transitions from them begin too low, in a true metal by some tenths of an eV.", "The lowest plasmon is taken as the first energy at which ε₁ rises through zero with an ε₂ under 2, or under 5 if that zero is sharp. The strongest peak of energy loss can lie far higher. Over 8 eV ε₁ often grazes zero, so the plasmon can be many eV wide, and another zero could have counted. Its energy hasn't been tested against measurement."], "structure": {"cell": {"a": 10.657, "b": 4.596, "c": 7.346, "beta": 133.28}, "sites": [["Ca", "4i", 0.0513, 0, 0.3045], ["Ag", "4i", 0.3283, 0, 0.2627], ["Zn", "4i", 0.3421, 0, 0.8983]], "relaxed_in": "r²SCAN", "starting_structure": "a calculated one from the Materials Project"}, "values": {"unscreened_plasma_energy_of_free_electrons_eV": 5.13, "least_unscreened_plasma_energy_over_polarisations_eV": 4.36, "polarisation_of_plasmon_and_onset": "in the direction in which the crystal conducts best", "lowest_plasmon_eV": 9.29, "interband_onset_eV": null, "reflectance_percent": {"450 nm": 72, "550 nm": 73, "633 nm": 70, "650 nm": 69}, "permittivity_at_633_nm": {"ε1": -13, "ε2": 16}, "interband_ε2": {"0.5 eV": 74, "0.75 eV": 39, "1 eV": 27, "1.25 eV": 20, "1.5 eV": 20, "2 eV": 15, "3 eV": 4.2, "5 eV": 3.5}, "plasmonic_quality_−ε1/ε2_at_633_nm": 0.82, "colour_CIELAB": {"L*": 88, "a*": -3, "b*": 0, "C*": 3}, "sunlight_absorbed_by_an_opaque_piece_percent": 27, "daylight_through_a_10_nm_film_percent": 30, "width_of_hyperbolic_range_eV": 0.0, "absorption_of_a_small_sphere_in_water_um2_per_um3": {"400 to 700 nm": 25, "700 to 1350 nm": 4.9}, "mean_interband_ε2_from_800_to_2500_nm": 32}, "ground_state": {"method": "r²SCAN", "program": "dft", "energy_above_hull_meV_per_atom": 3, "magnetic_order": "none"}, "notes_on_the_results": {"notes": ["The free electrons' plasma energy is 5.13 eV (6.0 along b, 4.9 at 19° from a and 4.4 at 63° from c). The plasmon is given for light polarised in the direction in which the crystal conducts best. That polarisation's ε₁ first rises through zero at 4.30 eV, but with an ε₂ of 3.0 that is too damped to count as a plasmon. With such a loss a zero counts only if its width is under a fifth of its energy, and this one's width is 1.43 eV. The lowest zero that is sharp, or has little loss, is the plasmon at 9.29 eV.", "Up to 8 eV, the mean ε₂ of the transitions between bands has a local peak of 4.1 at 5.8 eV. For light polarised in the direction in which the crystal conducts best, the ε₂ of the transitions between bands is already over 1 at 0.3 eV, the lowest energy that is looked at, so no onset is given. A clear window, in which it stays under 1 just above the plasmon, is looked for only where the plasmon lies under 5 eV.", "At 633 nm, by axis, ε is −16 + 16i at 25° from a, −15 + 13i along b and −6.8 + 18i at 18° from c. Depending on the polarisation, the reflectance runs from 61 to 74%, a contrast of 13 points.", "Between 0.5 and 5 eV, a small sphere of it in water absorbs with its most prominent peak at 3.67 eV, where its cross-section for each volume is 130 μm² per μm³ and ε is −3.3 + 2.4i for the polarisation that absorbs most. The sphere's plasmon needs ε₁ near −3.5 and a small ε₂.", "From 4.70 eV to 5.77 eV, ε₁ is negative for one polarisation and positive for another, and that is the widest of several such stretches. But to count as hyperbolic it has to be larger in size than ε₂ in both, and no such range is 0.05 eV wide. Within that stretch it comes nearest at 5.20 eV, where ε is −0.24 + 3.4i nearly perpendicular to the ab plane and 0.64 + 3.8i at 9° from a."]}, "run_times": {"this_property": ["r²SCAN single point with independent-particle optics (6 atoms, 480 k-points, 48 empty bands): 23 min on 4 vCPUs (AMD EPYC)."]}}